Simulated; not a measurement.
{"formula": "GdNi2Si2", "space_group": "I4/mmm", "property": "magnetic moments under pressure", "method": {"name": "r²SCAN, from cells of slightly less and more volume with the shape and atoms relaxed, at 0 K", "program": "dft", "known_error": "In our tests of r²SCAN on three strongly magnetic metals, the net moment's fall with pressure was within 12% of the measured one in two of them, but three times too small in YFe₂, and in 29 crystals whose d ln m/d ln V was 1 or more, another meta-GGA found no magnetic order in half, and typically differed by a factor of two in the rest."}, "notes": ["The remaining notes are on the crystal's structure and ground state.", "r²SCAN can choose the wrong magnetic order in a metal."], "structure": {"cell": {"a": 3.966, "c": 9.534}, "sites": [["Gd", "2a", 0, 0, 0], ["Ni", "4d", 0, 0.5, 0.25], ["Si", "4e", 0, 0, 0.3709]], "relaxed_in": "r²SCAN", "starting_structure": "a calculated one from the Materials Project"}, "values": {"log_moment_slope_with_log_volume": 0.04, "hydrostatic_bulk_modulus_GPa": 142}, "ground_state": {"method": "r²SCAN", "program": "dft", "energy_above_hull_meV_per_atom": 0, "magnetic_order": "antiferromagnetic"}, "notes_on_the_results": {"notes": ["With 2% less and more volume (steps of 0.02 in ln V), and the shape and atoms relaxed, in the same magnetic order, the pressure changes by +2.97 and −2.71 GPa, which is a bulk modulus of 142 GPa. Each 1% of volume changes a by 0.34% and c by 0.32%.", "The integral of the spin density's size, which is 1.49 μB per atom, changes by −0.09% when squeezed and by +0.09% when stretched, so d ln m/d ln V is 0.04."]}, "run_times": {"this_property": ["r²SCAN relaxation in a fixed cell, 5 runs (10 atoms, 588 k-points, spin-polarised): from 14 s (1 step) to 23 s (3 steps) on 16 vCPUs (AMD EPYC), summing to 97 s."]}}